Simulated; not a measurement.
{"formula": "MgW4O12", "space_group": "P-42m", "property": "magnetic moments under pressure", "method": {"name": "r²SCAN+U (U = 3 eV on W), from cells of slightly less and more volume with the shape and atoms relaxed, at 0 K", "program": "dft", "known_error": "In our tests of r²SCAN on three strongly magnetic metals, the net moment's fall with pressure was within 12% of the measured one in two of them, but three times too small in YFe₂, and in 29 crystals whose d ln m/d ln V was 1 or more, another meta-GGA found no magnetic order in half, and typically differed by a factor of two in the rest."}, "notes": ["The values leave out spin–orbit coupling.", "The remaining notes are on the crystal's structure and ground state.", "r²SCAN+U can choose the wrong magnetic order, or give one to a crystal that really has none."], "caution": "Some of these results are doubtful; see the notes after them.", "values": {"log_moment_slope_with_log_volume": 0.94, "hydrostatic_bulk_modulus_GPa": 172}, "structure": {"cell": {"a": 5.284, "c": 7.645}, "sites": [["Mg", "1a", 0, 0, 0], ["W", "4m", 0, 0.5, 0.2533], ["O", "2e", 0.5, 0, 0], ["O", "2f", 0.5, 0, 0.5], ["O", "4n", 0.1837, 0.1837, 0.2289], ["O", "4n", 0.3026, 0.3026, 0.7479]], "relaxed_in": "r²SCAN+U (U = 3 eV on W)", "starting_structure": "a calculated one from the Materials Project"}, "ground_state": {"method": "r²SCAN+U", "program": "dft", "energy_above_hull_meV_per_atom": 113, "magnetic_order": "antiferromagnetic"}, "notes_on_the_results": {"notes": ["With 2% less and more volume (steps of 0.02 in ln V), and the shape and atoms relaxed, in the same magnetic order, the pressure changes by +3.59 and −3.31 GPa, which is a bulk modulus of 172 GPa. Each 1% of volume changes a by 0.40% and c by 0.19%.", "The integral of the spin density's size, which is 0.15 μB per atom, changes by −1.86% when squeezed and by +1.92% when stretched, so d ln m/d ln V is 0.94.", "Its elastic constants didn't settle whether the structure is mechanically stable, and these results are for it with its symmetry kept.", "The remaining notes are on the crystal's structure and ground state.", "The crystal's relaxation began in space group P-4 with 17 atoms in the primitive cell, and ended within 0.03 Å of the higher symmetry of space group P-42m.", "Another structure of this formula, one from the Materials Project in space group Pm, lies 34 meV per atom below the crystal.", "The ground state's Fermi level lies about 1.2 eV above a gap of about 1.3 eV, with 4 electrons between them for every 34 atoms.", "The crystal comes out as a metal with its U, which suits insulators: a U favours moments, and an order of charges or orbitals that would open a gap can be missed."]}, "run_times": {"this_property": ["r²SCAN+U relaxation in a fixed cell, 5 runs (34 atoms, 200 k-points, spin-polarised): from 62 s (2 steps) to 2.0 min (5 steps) on 16 vCPUs (AMD EPYC), summing to 7.8 min."]}}